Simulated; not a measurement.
{"formula": "Y2BeO4", "space_group": "Pnma", "property": "Seebeck coefficient against doping and temperature", "of": {"carriers": "holes"}, "method": {"name": "Boltzmann equation at a constant relaxation time, on r²SCAN's bands with spin–orbit coupling", "program": "The DFT code and BoltzTraP2 26.3.1", "known_error": "In our only tests with gaps over 1 eV in r²SCAN, on three oxides and TiCoSb, whose gaps reach 2.2 eV, it fell short of all 14 measured coefficients, typically by a third. Our checks add no k-points between the lines that a note describes, so a value can occasionally be off by several times what they show, above all where many bands cross near an edge, as in a supercell."}, "notes": ["Each mass is that of one parabolic band with as many holes and the same conductivity or Seebeck coefficient.", "The values without an axis are for grains of all orientations side by side.", "While one sign of carrier conducts, the coefficient depends on how the relaxation time changes with energy, and not on its length. The second set of values has scattering in proportion to the density of states, which in doped crystals missed measurements by more, nearly always falling short, and sometimes had the wrong sign.", "Doping only moves the Fermi level in the static crystal's bands, which is crude at 10²¹ per cm³. Phonon drag and polarons are left out, and whether the crystal can be so doped or so heated isn't calculated.", "The remaining notes are on the crystal's structure and ground state.", "The gap in r²SCAN is typically 20 to 30% too narrow, by our tests."], "caution": "Some of these results are doubtful; see the notes after them.", "structure": {"cell": {"a": 10.402, "b": 3.535, "c": 9.884}, "sites": [["Y", "4c", 0.0902, 0.25, 0.1769], ["Y", "4c", 0.1165, 0.25, 0.5887], ["Be", "4c", 0.1951, 0.25, 0.8741], ["O", "4c", 0.0142, 0.25, 0.3853], ["O", "4c", 0.0467, 0.25, 0.8511], ["O", "4c", 0.2502, 0.25, 0.0176], ["O", "4c", 0.279, 0.25, 0.7446]], "relaxed_in": "r²SCAN", "starting_structure": "a measured one from the Crystallography Open Database"}, "values": {"net_doping_per_cm3": [1e+18, 1e+19, 1e+20, 1e+21], "seebeck_coefficient_microvolt_per_K": {"300 K": [630, 432, 241, 95], "600 K": [741, 543, 347, 169], "900 K": [806, 607, 410, 221]}, "seebeck_coefficient_with_scattering_by_density_of_states_microvolt_per_K": {"300 K": [566, 368, 176, 25], "600 K": [662, 464, 267, 87], "900 K": [726, 528, 330, 141]}, "seebeck_coefficient_by_axis_microvolt_per_K": {"a": {"300 K": [653, 455, 265, null], "600 K": [775, null, null, null], "900 K": [null, null, null, null]}, "b": {"300 K": [649, 452, 262, 118], "600 K": [767, 569, 372, 191], "900 K": [826, 627, 430, 238]}, "c": {"300 K": [618, 420, 228, 74], "600 K": [717, 519, 323, 143], "900 K": [781, 583, 385, 197]}}, "conductivity_over_relaxation_time_1e18_per_ohm_m_s": {"300 K": [0.01, 0.1, 1.0, 7.4], "600 K": [0.0069, 0.068, 0.67, 5.6], "900 K": [0.0047, 0.047, 0.47, 4.2]}, "conductivity_over_relaxation_time_by_axis_1e18_per_ohm_m_s": {"a": {"300 K": [0.0056, 0.056, 0.56, null], "600 K": [0.0047, null, null, null], "900 K": [null, null, null, null]}, "b": {"300 K": [0.0057, 0.057, 0.56, 5.0], "600 K": [0.0045, 0.045, 0.45, 4.1], "900 K": [0.0035, 0.035, 0.35, 3.2]}, "c": {"300 K": [0.02, 0.2, 1.9, 12], "600 K": [0.011, 0.11, 1.1, 8.3], "900 K": [0.007, 0.07, 0.68, 5.8]}}, "fermi_level_below_the_valence_band_top_eV": {"300 K": [-0.13, -0.07, 0.0, 0.09], "600 K": [-0.32, -0.21, -0.08, 0.05], "900 K": [-0.56, -0.38, -0.2, -0.01]}, "conductivity_mass_in_electron_masses": {"300 K": [2.7, 2.7, 2.8, 3.8], "600 K": [4.1, 4.1, 4.2, 5.0], "900 K": [5.9, 6.0, 6.0, 6.7]}, "seebeck_mass_in_electron_masses": {"300 K": [2.9, 2.9, 2.9, 3.4], "600 K": [3.4, 3.4, 3.4, 3.7], "900 K": [3.7, 3.7, 3.7, 3.8]}, "highest_power_factor_over_relaxation_time_1e10_W_per_m_K2_s": {"300 K": 7.3, "600 K": 16, "900 K": 20}, "doping_at_that_power_factor_per_cm3": {"300 K": 4e+20, "600 K": 1e+21, "900 K": 1e+21}, "seebeck_coefficient_at_that_power_factor_microvolt_per_K": {"300 K": 144, "600 K": 169, "900 K": 221}, "gap_of_these_bands_eV": 4.73}, "ground_state": {"method": "r²SCAN", "program": "dft", "energy_above_hull_meV_per_atom": 29, "magnetic_order": "none"}, "notes_on_the_results": {"notes": ["The bands have a gap of 4.73 eV, against a gap of 4.73 eV without spin–orbit coupling.", "Within 0.3 eV of their top, the valence bands have maxima at Γ (one valley), at Γ (one valley, 0.15 eV lower), at the zone-boundary point k = (0.5, 0, 0.5) (one valley, 0.17 eV lower), at the zone-boundary point k = (0, 0.5, 0) (one valley, 0.24 eV lower) and further off at other points. Here k is in the reciprocal axes of the conventional cell. Valleys with a barrier of under 15 meV between them count as one. Where two bands cross, the interpolation can make the crossing look like a valley.", "The sums count the calculated bands' states within 1.2 eV of the band edges, with BoltzTraP2's limit on the Fermi function's argument (fd._FD_XMAX) set to 60. For the second set, our script finds the mean squared velocity at each energy in bins of 0.005 meV, on up to eight randomly shifted k-meshes.", "BoltzTraP2 interpolated the bands from 240 k-points that symmetry leaves distinct, and misses further points near the edges by about 1 meV. The crystal's lattice planes lie up to 10.4 Å apart, so each k-point near a band edge was put on a line of 12 across the zone, at right angles to those planes. As a check, the sums were repeated with lines of half as many, and with a Fourier series that is smoother from one line to the next, each time with other random shifts. That changes the given tables of Seebeck coefficients and conductivities by 5% or less, with a coefficient's size taken as at least 86 μV/K and at most 500. Any that it changes by over 5%, or doesn't give, is null, as is an axis's coefficient wherever its conductivity is. So is any mass or power factor that rests on one, or itself changes by over 10%, or whose best doping isn't settled.", "The highest power factor is sought among the dopings of 10¹⁷ to 10²¹ per cm³ that give the coefficient the carriers' own sign, and leave the Fermi level within 0.5 eV of the gap. At 600 and 900 K it is still rising at one of those limits."]}, "run_times": {"this_property": ["r²SCAN+SOC single point with band energies, 3 runs (28 atoms, 32 k-points): from 18 s (bands at 28 k-points) to 69 s (bands at 67 k-points) on 16 vCPUs, summing to 2.1 min.", "r²SCAN+SOC single point with band energies (28 atoms, 32 k-points, bands at 152 k-points): 3.5 min on 16 vCPUs (Intel Xeon).", "BoltzTraP2, band interpolation and Boltzmann transport, 3 runs (28 atoms, 24 bands): from 19 s (240 irreducible k-points) to 21 s (165 irreducible k-points) on 4 vCPUs (Intel Xeon), summing to 61 s.", "BoltzTraP2, band interpolation and search for valleys (28 atoms, 24 bands, 94 irreducible k-points): 3 s on 4 vCPUs (AMD EPYC).", "Together these used 95 vCPU-minutes."]}}